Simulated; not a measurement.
{"formula": "Cu2CdGeSeS3", "space_group": "Cm", "property": "large polarons", "method": {"name": "r²SCAN, by Fröhlich's model and Feynman's solution of it, from the band masses, the Born charges and the vibrations at Γ", "program": "dft", "known_error": "In our tests on six simple semiconductors and halides, the electrons' coupling lay within 20% of the value that follows from measurements in five (listed by Devreese, arXiv:cond-mat/0004497) and was half of it in CuCl (whose measured phonon we took from memory), and holes, edges of d or f bands and compounds of Pb, Bi or Po weren't tested."}, "notes": ["Spin–orbit coupling is left out. Where an edge is made of the levels of Se, other than s levels, it can change that carrier's mass severalfold, and the other values change with the mass.", "Masses are in electron masses, at the polar phonons' energy from each band edge, and α is the Fröhlich coupling. The model leaves out short-range forces, which can trap a carrier whatever its α.", "The remaining notes are on the crystal's structure and ground state.", "r²SCAN puts Cu's and Ag's filled d levels too high, so such a compound's gap is typically 0.6 to 1.1 eV too narrow, and can close."], "caution": "Some of these results are doubtful; see the notes after them.", "values": {"electron_frohlich_coupling": 0.21, "electron_polaron_binding_meV": 6.1, "electron_polaron_mass_m_e": 0.13, "hole_frohlich_coupling": 0.549, "hole_polaron_binding_meV": 16, "hole_polaron_mass_m_e": 1.0, "mean_longitudinal_polar_phonon_meV": 29}, "structure": {"cell": {"a": 7.872, "b": 7.862, "c": 6.581, "beta": 126.17}, "sites": [["Cu", "4b", 0, 0.2353, 0], ["Cd", "2a", 0.4909, 0, 0.4775], ["Ge", "2a", 0.9838, 0, 0.4829], ["Se", "2a", 0.3571, 0, 0.762], ["S", "2a", 0.8914, 0, 0.7488], ["S", "4b", 0.3561, 0.2743, 0.2184]], "relaxed_in": "r²SCAN", "starting_structure": "a calculated one from the Open Quantum Materials Database"}, "ground_state": {"method": "r²SCAN", "program": "dft", "energy_above_hull_meV_per_atom": 14, "magnetic_order": "none"}, "notes_on_the_results": {"notes": ["ε∞ is 8.83 and ε₀ is 11.6, and 1/ε∞ − 1/ε₀, as a mean over directions, is 0.0271. The longitudinal polar modes that screen most lie between 13 and 46 meV. One mean stands for them only roughly.", "Electrons, at Γ: the conductivity mass is 0.12, and α uses ⟨√m⟩² = 0.12. Summed over the polar modes, α is 0.21, and with a mean phonon of 29 meV the length √(ħ/2mω) is 33.3 Å. The polaron is bound by 6.1 meV, and its mass is 0.13.", "Holes, at Γ: the conductivity mass is 0.93, and α uses ⟨√m⟩² = 0.82, over 2 bands. Summed over the polar modes, α is 0.55, and with a mean phonon of 29 meV the length √(ħ/2mω) is 12.6 Å. The polaron is bound by 16.0 meV, and its mass is 1.0. By direction and band, the masses run from about 0.15 to 3.2 or more, so one mass stands for them only roughly.", "Each band within 0.12 eV of an edge is calculated out to 0.4 Å⁻¹ from it, and interpolated smoothly between the calculated directions. The conductivity mass is from the carriers' mean squared speed in those bands, by Boltzmann's weights. Their kT is set to two fifths of the phonons' energy, so that a parabolic band's current would be carried at that energy.", "For the coupling and the range of masses, a band is taken as a parabola in each direction, which understates α and the polaron's mass where it flattens further out. Where it doesn't reach the phonons' energy, the parabola is fitted where it comes nearest to that, and is rough. In the coupling, a split-off band counts by its Boltzmann factor at 300 K, or is left out if it's over 0.04 eV away and flat in some direction. A polaron's mass is the conductivity mass times the factor that Feynman's whole solution gives for the ellipsoid that best fits its band.", "With so narrow a calculated gap, ε∞ and a light band's mass can be far off, and the polarons' values with them."]}, "run_times": {"this_property": ["r²SCAN DFPT Γ-point phonons, permittivity and Born charges with their ground state (8 atoms, 245 k-points, 245-point k-mesh for the density and further k-points of its own for the field's response): 5.5 min on 4 vCPUs (AMD EPYC 9R45).", "r²SCAN single point with band energies (8 atoms, 128 k-points, bands at 105 k-points): 31 s on 4 vCPUs (AMD EPYC).", "Together these used 24 vCPU-minutes."]}}